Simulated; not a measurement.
{"formula": "Y6ScIn2", "space_group": "C2/m", "property": "Bader charges", "method": {"name": "r²SCAN, with Bader's analysis of the density", "program": "our DFT code", "known_error": "In our tests on over 100 crystals, our DFT code's and VASP's mean charges of an element differed by 0.01 e in the median, and by about 0.3 e at most, in perchlorates, where our DFT code's match a calculation with all the electrons."}, "notes": ["Sites are numbered by element in the order of the structure's list, and are given only where an element's atoms differ by 0.05 e or more.", "A Bader charge is not an oxidation state: in a salt it's usually smaller, and in an alloy it also counts how the atoms share the space.", "Our own script averages the atoms' charges, and gives any maximum of the density on a bond between two like atoms of a non-metal or metalloid to those atoms.", "Electrons between the atoms, as in an electride, count as an atom's unless the density has a maximum there."], "caution": "The crystal's structure or ground state is in some doubt; see the notes after the results.", "values": {"mean_charges_e": {"Y": 0.54, "Sc": 0.79, "In": -2.01}, "charges_of_unlike_sites_e": {"Y1": 0.5, "Y2": 0.31, "Y3": 0.8}, "mean_basin_volumes_Å3": {"Y": 27.5, "Sc": 19.7, "In": 40.0}}, "structure": {"cell": {"a": 12.823, "b": 3.654, "c": 11.767, "beta": 106.21}, "sites": [["Y", "4i", 0.0259, 0, 0.3455], ["Y", "4i", 0.305, 0, 0.4009], ["Y", "4i", 0.3269, 0, 0.1197], ["Sc", "2a", 0, 0, 0], ["In", "4i", 0.3606, 0, 0.8175]], "relaxed_in": "r²SCAN", "starting_structure": "a calculated one from the Alexandria database"}, "ground_state": {"method": "r²SCAN", "program": "our DFT code", "energy_above_hull_meV_per_atom": 62, "magnetic_order": "antiferromagnetic"}, "notes_on_the_results": {"notes": ["The remaining notes are on the crystal's structure and ground state.", "DFT often gives a metal weak moments that the real one lacks, so this one's may not be real."]}, "run_times": {"this_property": ["Our DFT code, r²SCAN single point with Bader charges (18 atoms, 200 k-points, spin-polarised): 30 min on 32 vCPUs (AMD EPYC)."]}}